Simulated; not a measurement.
{"formula": "Zn4MnTe4Se", "space_group": "I-4", "property": "band gap", "method": {"name": "HSE06, without phonons or spin–orbit coupling, but for the values that name the coupling", "program": "dft", "known_error": "In our tests on eight chalcogenides of divalent manganese, HSE06 missed the measured gap by 0.3 eV on average, and was about 1 eV too narrow in the one oxide."}, "notes": ["Whether the gap is direct is judged in the zone of the magnetic cell, which is twice as large as the crystal's primitive cell and folds its bands.", "That is with the moments along c, and is only an estimate, since a magnet's band edges may be other states in the two methods.", "The remaining notes are on the crystal's structure and ground state.", "r²SCAN+rVV10 can choose the wrong magnetic order, or give one to a crystal that really has none."], "caution": "The crystal's structure or ground state is in some doubt; see the notes after the results.", "structure": {"cell": {"a": 9.534, "c": 6.04}, "sites": [["Zn", "8g", 0.0953, 0.3108, 0.4849], ["Mn", "2a", 0, 0, 0], ["Te", "8g", 0.1028, 0.7927, 0.7426], ["Se", "2c", 0, 0.5, 0.25]], "relaxed_in": "r²SCAN+rVV10", "starting_structure": "a calculated one, made by putting other elements into a structure from the Materials Project or the Crystallography Open Database and relaxing it with the learned potential PET-OMat"}, "values": {"band_gap_eV": 2.44, "gap_type": "direct", "least_direct_gap_eV": 2.44, "band_gap_with_spin_orbit_eV": 2.24}, "ground_state": {"method": "r²SCAN+rVV10", "program": "dft", "energy_above_hull_meV_per_atom": 38, "band_gap_eV": 1.93, "band_gap_with_spin_orbit_eV": 1.73, "magnetic_order": "antiferromagnetic"}, "notes_on_the_results": {"notes": ["The gap with spin–orbit coupling is HSE06's, less the 0.20 eV that the coupling takes from the gap in r²SCAN+rVV10 on this structure.", "The remaining notes are on the crystal's structure and ground state.", "The ground state's band edges weren't searched for again with spin–orbit coupling, so its gap with that may be too wide."]}, "run_times": {"this_property": ["HSE06 single point with band energies (20 atoms, 16 k-points, bands at 1 k-point, spin-polarised): 94 s on 16 vCPUs (AMD EPYC)."]}}